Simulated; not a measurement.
{"formula": "SrFeF5", "space_group": "P2_1/c", "property": "relaxed structure and formation energy", "method": {"name": "r²SCAN+U (U = 2.5 eV on Fe)", "program": "dft", "known_error": "On oxides and halides with a U in our tests, it missed measured formation enthalpies by 0.03 eV per atom and volumes by 1% on average. Its competing phases and elements may have used any of our builds. Put on one zero, their energies agreed within 0.13 meV per atom in nine of ten, but about one magnetic run in fifty ended in another state."}, "notes": ["A learned potential took the relaxation's first steps, and DFT finished it. No distortion of lower symmetry was looked for, except any that an order of spins or orbitals brings, so the crystal may be unstable against one.", "The hull is built from a list of measured and predicted phases of these elements, in the same method. Most of those were relaxed by a learned potential and then loosely by DFT, which in a few left the potential's cell as it was.", "The energies of the metals with a U, and of O₂, F₂ and Cl₂, each have a shift that is fitted to measured formation enthalpies.", "In our tests on fluorides of Cr and Co, the method favoured the metal's higher valence by about 0.2 eV per metal atom, which bears on the energy above the hull.", "A label such as F1 counts that element's sites, in the structure's order.", "A crystal with this formula and space group has been made, but this one began from another, predicted structure, and needn't have the same arrangement of atoms.", "The formation energy is relative to fcc Sr (ferromagnetic in r²SCAN, unlike the real metal; the moments lower that metal by about 8 meV per Sr atom), Fe's fitted energy and F₂'s fitted energy.", "In our tests on five chlorides and bromides, the gap in r²SCAN with a U was up to 1.5 eV too narrow. We have tested no fluoride, whose gap may be several eV too narrow.", "r²SCAN+U can choose the wrong magnetic order, or give one to a crystal that really has none."], "values": {"formation_energy_eV_per_atom": -3.318, "energy_above_hull_meV_per_atom": 30, "band_gap_eV": 3.75, "gap_is_direct": true, "least_direct_gap_eV": 3.75, "density_g_per_cm3": 3.6, "volume_Å3_per_atom": 15.73, "magnetic_order": "antiferromagnetic", "kind_of_order_is_decided_in_this_method": true, "net_moment_μB_per_formula_unit": 0.0, "dimensions_of_bonding": 3, "is_polar": false, "nearest_neighbours_Å": {"Fe–F": 1.87, "Sr–F": 2.39}, "neighbours": {"Sr": "7 F at 2.39 to 2.63 Å", "Fe": "6 F at 1.87 to 2.02 Å [FeF₆ octahedron, angles 83 to 96°]", "F1 and F2": "1 Fe at 1.95 to 1.97 Å and 2 Sr at 2.44 to 2.48 Å", "F3": "2 Fe at 2.01 and 2.02 Å (154° apart) and 1 Sr at 2.63 Å", "F4 and F5": "1 Fe at 1.87 to 1.88 Å and 1 Sr at 2.39 Å"}, "shortest_distances_of_other_pairs_Å": {"Sr–Fe": 3.64, "Fe–Fe": 3.92, "Sr–Sr": 3.94}, "lowest_mixture_of_other_formulas": [{"formula": "Sr2FeF7", "space_group": "P2_1/c", "share_of_atoms": 0.714, "formation_energy_eV_per_atom": -3.611, "structure_is_by_analogy": true}, {"formula": "FeF3", "space_group": "R-3c", "share_of_atoms": 0.286, "formation_energy_eV_per_atom": -2.638, "structure_is_from": "the Materials Project"}], "energy_above_that_mixture_meV_per_atom": 14}, "structure": {"cell": {"a": 5.674, "b": 10.514, "c": 7.843, "beta": 109.69}, "sites": [["Sr", "4e", 0.0309, 0.0198, 0.2565], ["Fe", "4e", 0.3883, 0.2461, 0.5979], ["F", "4e", 0.1036, 0.1276, 0.5514], ["F", "4e", 0.1483, 0.1159, 0.0083], ["F", "4e", 0.349, 0.2111, 0.337], ["F", "4e", 0.3411, 0.6434, 0.363], ["F", "4e", 0.4046, 0.6039, 0.8191]], "relaxed_in": "r²SCAN+U (U = 2.5 eV on Fe)", "before_relaxation": {"source": "a guess, made by putting other elements into another crystal's structure, and relaxing or resizing it with learned potentials", "space_group": "P2_1/c", "cell": {"a": 5.685, "b": 10.514, "c": 7.861, "beta": 109.73}, "sites": [["Sr", "4e", 0.0299, 0.0203, 0.2561], ["Fe", "4e", 0.3869, 0.2463, 0.5966], ["F", "4e", 0.1073, 0.1263, 0.5529], ["F", "4e", 0.146, 0.1166, 0.0075], ["F", "4e", 0.3431, 0.2123, 0.3348], ["F", "4e", 0.3474, 0.6406, 0.3611], ["F", "4e", 0.4015, 0.6058, 0.8254]]}}, "notes_on_the_results": {"notes": ["Through its 7 F, Sr shares edges with 2 Sr and 2 Fe, and corners with 4 Fe. Through its 6 F, Fe shares edges with 2 Sr, and corners with 4 Sr and 2 Fe (Fe–F–Fe 154°).", "The crystal lies 30 meV per atom above another structure of this formula, a measured one (COD 1525539) in space group P2_1/c too but with its atoms arranged differently. That structure has a formation energy of −3.349 eV per atom and 13.4 Å³ per atom, and is listed with 56 atoms in its primitive cell. On its own mesh of k-points, that structure's gap is 4.0 eV in r²SCAN+U (a full calculation may find another magnetic order, and a gap that differs by about 1 eV).", "The relaxed crystal is itself among the listed phases.", "Occupations of the d shells' natural orbitals, out of 1 for each spin, with U = 2.5 eV on Fe: Fe, majority 0.99 × 5 and minority 0.22, 0.17, 0.09, 0.08 × 2.", "The band gap is direct, at the zone-boundary point k = (0.5, 0, −0.5). The conduction bands are as low at the zone-boundary point k = (0.5, 0.5, −0.5), to within 0.01 eV. Here k is in the reciprocal axes of the conventional cell."]}, "run_times": {"relaxation_and_ground_state": ["The learned potential PET-OMat, first guess at the structure, which DFT may not use (28 atoms): 12 s on 4 vCPUs (AMD EPYC).", "r²SCAN+U single point, 19 runs (spin-polarised): from 5 s (28 atoms, 24 k-points, light settings) to 35 s (28 atoms, 90 k-points) on 16 vCPUs, summing to 5.6 min.", "r²SCAN+U single point (28 atoms, 24 k-points, light settings): 46 s on 4 vCPUs (Intel Xeon).", "r²SCAN+U relaxation, 2 runs (28 atoms, spin-polarised): 29 s (24 k-points, 6 steps) and 48 s (90 k-points, 4 steps) on 16 vCPUs.", "r²SCAN+U single point with band energies, 2 runs (28 atoms, 90 k-points, spin-polarised): 37 s (bands at 88 k-points) and 52 s (bands at 53 k-points) on 16 vCPUs.", "Together these used 2.3 vCPU-hours."]}}